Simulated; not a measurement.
{"material": "amorphous Y₀.₈Sr₀.₂O₁.₄ on Si", "family": "amorphous insulators on silicon, germanium and other cubic channels", "design": {"channel": "Si", "host": "Y", "guest": "Sr", "share": 0.2, "nitrogen": 0}, "what": "band alignment of amorphous Y₀.₈Sr₀.₂O₁.₄ and Si(001), as the mean of 10 stacks", "method": "A stack is periodic, with two abrupt interfaces on Si(001), and has no native oxide, interlayer, hydrogen or fixed charge. The insulator has just enough extra anions to take the electrons of the faces' cut bonds. The insulator was melted and quenched between the faces by the learned potential PET-MAD, with every mass set to 25 u, under restraints that keep the channel whole, its back bonds free of anions, the anions apart and the film unpolarised. Then r²SCAN relaxed it for up to about eight steps at one k-point, with the channel's inner planes held, and lined up the two sides by the potentials at their atoms. The insulator's edges are medians over 6 cells of the glass alone, which PET-MAD quenched and r²SCAN relaxed. They are from PBE0 with 1/ε∞ of exact exchange, in one snapshot of PET-MAD's zero-point and 300 K vibrations. The channel's edges are HSE06's at r²SCAN's lattice, with the valence edge raised as spin–orbit coupling raises r²SCAN's. The code is our DFT code, but for the channel's lattice and spin–orbit shift and the glass's ε∞, which are VASP's. The optical permittivity is from r²SCAN in VASP.", "check_against_measurements": {"summary": "This method failed its check, against internal photoemission from one group on 12 channels and photoemission from seven groups on silicon. Between channels, a change in the insulator's conduction edge over the channel's valence edge was 0.68 eV off (root mean square), where 0.5 was allowed and predicting no change gives 0.70. A change of insulator was 0.69 eV off for electrons, against 0.64, and 0.87 for holes, against 0.92. Without silica, both were about twice as far off as predicting no change. Against internal photoemission, the conduction edges of insulators other than silica lay 0.5 eV too low on silicon, on average, and 0.5 eV too high on germanium. Barriers for holes were 0.7 eV too high on average, and Al₂O₃'s and HfO₂'s on silicon 0.9 to 2.3 eV too high. Nine of the alloy channels weren't compared, SiGe among them. The channel's gap, which the barrier for electrons subtracts, is unchecked, as are the density, the permittivity and the bonds.", "properties": {}}, "caveats": ["The potential feels no long-range field, and it sets where the ions near the interface end up, and so the interface's dipole. Melting eight pairs again in r²SCAN moved their mean barriers by up to 0.7 eV, and the standard errors leave that out.", "A stack has a gap if r²SCAN gives it over 0.3 eV at its one k-point. The others are averaged in, and the mean is unsound if they are the majority.", "By our own rule, a cell is partly crystallised if its cations' strongest Bragg peak is over half a perfect crystal's. Glassy ones have 0.15 to 0.4 of it, and some lie between.", "The hybrid's gaps of these glasses can miss those of real films by about 2 eV either way. Silica's is 9.9 eV against a measured 8.9 (Afanas'ev and Stesmans, 2000)."], "against_photoemission": "This very pair wasn't compared. In the check's Y₂O₃ on Si, the insulator's conduction edge over the channel's valence edge is 0.13 eV below the median of 2 series of measurements (whose values span 0.4 eV), and the barrier for holes is 0.14 eV below the median of 2 series of measurements (whose values span 0.8 eV). This design may miss by another amount.", "percent_of_stacks_with_a_gap": 100.0, "channel_gap_ev": 1.117, "values": {"electron_barrier_ev": 1.334, "hole_barrier_ev": 2.851, "insulator_gap_ev": 5.302, "density_g_cm3": 4.708, "optical_permittivity": 3.617}, "standard_errors_of_sampling": {"electron_barrier_ev": 0.107, "hole_barrier_ev": 0.076, "insulator_gap_ev": 0.094, "density_g_cm3": 0.031, "optical_permittivity": 0.024}, "standard_deviation_between_stacks_ev": 0.225, "with_the_glass_edges_from": {"r2scan": {"electron_barrier_ev": 0.809, "hole_barrier_ev": 1.734}, "hse06": {"electron_barrier_ev": 1.046, "hole_barrier_ev": 2.458}, "dielectric_dependent_pbe0_at_rest": {"electron_barrier_ev": 1.45, "hole_barrier_ev": 3.016}}, "partly_crystallised_but_counted_with_the_rest": {"stacks": "1 of 10", "cells_of_the_glass": "0 of 6"}, "definitions": "The barrier for holes is the channel's valence edge less the insulator's, and that for electrons is the insulator's conduction edge less the channel's. By our own rule, the glass's valence edge passes over one filled level for every 20 anions, which in oxides usually puts it 0.2 to 0.7 eV under the highest, and with nitrogen can put it further. Its conduction edge passes over up to as many empty levels that are spread over fewer than ten atoms.", "run_times": ["r²SCAN and HSE06 on the channel's crystal in our DFT code (8 atoms): 26 s on 16 vCPUs (Intel Xeon).", "melt, quench and vibrations of the glass with PET-MAD, 6 runs (96 atoms): 1,679 to 1,989 s each on 4 vCPUs (AMD EPYC).", "r²SCAN relaxation of the glass in our DFT code, 6 runs (96 atoms): 78 to 909 s each on 16 vCPUs (AMD EPYC, Intel Xeon).", "levels of the glass in our DFT code, once with HSE06 and twice with dielectric-dependent PBE0, 6 runs (96 atoms): 176 to 402 s each on 16 vCPUs (AMD EPYC).", "melt and quench of the insulator on the channel with PET-MAD, 10 runs (212 atoms): 587 to 1,055 s each on 16 vCPUs (AMD EPYC, Intel Xeon).", "r²SCAN relaxation of the stack in our DFT code, 10 runs (212 atoms): 117 to 245 s each on 16 vCPUs (AMD EPYC, Intel Xeon)."]}